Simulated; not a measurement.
{"material": "amorphous Sb₄₇Se₂₉Te₂₄", "nominal_atomic_percent": {"Sb": 47.0, "Se": 29.0, "Te": 24.0}, "how_its_cells_were_made": "A learned potential (a NEP) cooled 6 melts of about 100 atoms (starting temperature 1200 K) at 0.7 to 2.1 K/ps, under 0.3 GPa, and another, PET-MAD, annealed them. VASP, in r²SCAN+rVV10 without spin, then relaxed each glass's atoms and volume at 0 K. The melts were cooled under a load, which was chosen to bring six trial glasses near their measured densities. So fast a quench leaves more disorder than a real glass has, and the composition may really crystallise or unmix.", "cell": "Number 1 of 6. One cell's values scatter about the glass's.", "atoms_in_the_cell": {"Sb": 46, "Se": 29, "Te": 24}, "structure": {"method": "A learned potential's quench, last relaxed in r²SCAN+rVV10 by our DFT code.", "cubic_cell_side_angstrom": 14.834, "positions_angstrom": {"Sb": [[3.91, 8.7, 9.1], [13.7, 1.86, 9.84], [5.08, 13.92, 12.21], [10.82, 13.84, 9.02], [10.0, 6.78, 2.58], [4.97, 2.46, 0.58], [1.95, 13.72, 1.06], [7.54, 1.97, 7.21], [7.12, 5.88, 6.23], [12.82, 8.76, 10.5], [4.18, 2.52, 9.29], [9.76, 11.79, 12.71], [5.56, 3.7, 11.63], [11.07, 13.84, 2.99], [0.0, 10.1, 0.54], [8.13, 2.93, 2.81], [2.45, 6.18, 11.36], [11.33, 4.34, 10.48], [8.11, 11.18, 1.62], [13.8, 11.43, 7.74], [0.68, 0.0, 8.54], [6.22, 9.5, 5.16], [3.55, 12.34, 7.8], [1.51, 11.86, 12.33], [0.05, 5.51, 7.98], [4.53, 7.91, 2.42], [10.16, 9.31, 6.43], [0.54, 3.06, 11.84], [4.49, 13.03, 3.64], [12.47, 6.26, 14.5], [8.19, 13.87, 5.49], [9.28, 7.7, 11.01], [8.19, 13.95, 2.54], [10.86, 1.61, 5.33], [12.18, 13.43, 0.39], [7.08, 11.61, 13.74], [5.88, 12.27, 6.03], [13.66, 2.07, 14.03], [13.84, 7.96, 5.25], [7.63, 0.46, 11.57], [14.1, 3.86, 4.26], [0.91, 6.45, 2.13], [0.53, 1.23, 4.17], [7.83, 5.67, 14.83], [4.05, 3.52, 4.26], [12.52, 14.61, 11.39]], "Se": [[6.83, 5.17, 2.46], [2.48, 5.45, 8.84], [11.11, 8.78, 12.51], [9.36, 3.74, 5.07], [3.33, 5.62, 1.71], [0.96, 14.16, 13.54], [14.69, 8.12, 7.77], [4.58, 5.51, 5.92], [3.68, 3.5, 13.41], [2.89, 9.98, 7.01], [10.12, 4.65, 0.93], [11.12, 7.15, 9.19], [11.71, 10.81, 9.22], [10.88, 11.17, 0.39], [6.04, 1.82, 4.12], [1.99, 8.69, 10.94], [13.67, 4.15, 0.71], [12.4, 7.62, 1.92], [9.4, 5.34, 12.04], [1.05, 5.27, 5.53], [8.67, 9.42, 4.24], [14.6, 12.93, 10.06], [13.98, 10.9, 12.94], [8.85, 8.07, 0.61], [5.93, 0.62, 8.87], [9.89, 12.32, 6.5], [5.07, 6.21, 11.1], [5.42, 10.83, 2.42], [11.66, 1.54, 2.83]], "Te": [[8.3, 12.91, 10.13], [2.7, 1.64, 5.94], [11.18, 2.24, 12.56], [2.85, 0.7, 11.0], [7.45, 4.45, 8.63], [0.41, 7.32, 14.3], [7.03, 8.32, 7.7], [4.92, 11.15, 10.05], [12.45, 10.48, 5.12], [12.9, 3.0, 6.65], [9.97, 1.69, 8.68], [2.03, 12.43, 4.69], [7.53, 2.52, 14.34], [13.77, 5.44, 11.45], [1.88, 8.95, 3.09], [2.65, 10.8, 14.72], [4.89, 14.49, 0.11], [1.57, 1.76, 1.6], [6.43, 8.97, 12.83], [14.26, 12.72, 2.22], [4.73, 7.4, 14.49], [13.3, 14.04, 6.77], [11.4, 6.68, 5.7], [9.05, 14.31, 13.88]]}}, "density": {"method": "The volume that VASP's r²SCAN+rVV10 gave after the learned potential's quench.", "known_error": "It was about 4% under the measured density in 32 chalcogenide glasses and films.", "g_per_cm3": 5.57}, "thermal_conductivity": {"method": "Calculated by the harmonic theory of Allen and Feldman, in r²SCAN+rVV10 without spin, by our plane-wave PAW DFT code. That relaxed the cell's atoms again at its volume, to 0.003 eV/Å, and found its force constants by perturbation theory, at 300 eV and Γ. They were interpolated to 4×4×4 wavevectors, with the long-ranged forces of the Born charges. A mode's diffusivity sums its couplings to the others by the heat flux, and we gave that sum's delta function a Gaussian's standard deviation of 0.29 meV, which is four spacings of the lower half of the modes. The modes have Bose–Einstein statistics, and the structure is frozen at every temperature. Anharmonicity, the long free paths of sound waves, any electrons' heat and a film's interfaces are left out.", "known_error": "It usually reads low, and it failed its check on changes. For about 35 chalcogenide glasses and films at room temperature, it gave a median of about 0.75 of the measured value, and 0.6 to 1.15 for eight in ten. Most bulk selenides read about 0.7, as did Ge₂Sb₂Te₅, the best-measured film, while one laboratory's films and two Te-rich glasses mostly read high. It followed the changes among bulk Ge–Ga–Se glasses, but among like tellurides it did worse than assuming none. Other temperatures are unchecked, and many such glasses soften or crystallise below 600 K.", "at_300_k_w_per_m_k": 0.147, "along_x_y_and_z_at_300_k_w_per_m_k": [0.142, 0.156, 0.144], "by_temperature_w_per_m_k": {"100 K": 0.136, "150 K": 0.143, "200 K": 0.145, "250 K": 0.147, "300 K": 0.147, "400 K": 0.148, "500 K": 0.148, "600 K": 0.149}}, "dielectric_response": {"method": "Perturbation theory in r²SCAN+rVV10 by our DFT code, on one shifted k-point, with the ions' part from the harmonic modes at Γ. One soft mode can dominate that part in a cell.", "known_error": "These weren't checked against measurements, and defect levels in a quenched cell's gap can inflate them. In 99 chalcogenide cells the electronic constant was a median 6% above that of a method in VASP, and the static one 9%. In this cell, the program warned that the k-points may be too few for this response.", "electronic_dielectric_constant": 15.6, "static_dielectric_constant": 33.7, "mean_born_charges_e": {"Sb": 2.56, "Se": -2.39, "Te": -2.03}}, "notes_on_the_results": {"remarks": ["2 of the 6 melts showed Bragg peaks at first, and ended amorphous only when cooled again, faster."]}, "run_times": ["r²SCAN+rVV10 relaxation, perturbation theory with a field and Allen–Feldman sums in our DFT code (99 atoms): 2,774 s on 16 vCPUs (AMD EPYC)."]}